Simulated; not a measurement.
{"formula": "Ta5Au", "space_group": "Cmmm", "property": "plasma frequency and Fermi velocity", "method": {"name": "r²SCAN", "program": "The DFT code and BoltzTraP2 26.3.1", "known_error": "In our tests on 28 metals, its plasma frequencies missed the measured ones by 13% in the median and were mostly too high, most of all in the magnets Fe and FeSn, at 1.7 and 2.6 times the measured."}, "notes": ["BoltzTraP2 interpolated the bands from 840 irreducible k-points. The sums over the Fermi surface are at 300 K, without spin–orbit coupling. The plasma frequency is Drude's, unscreened. All electrons are taken to have one mean free path λ, which isn't calculated. Correlations that make electrons heavier are left out."], "values": {"plasma_frequency_eV": 4.79, "rms_fermi_velocity_1e5_m_per_s": 4.23, "resistivity_times_mean_free_path_1e-16_ohm_m2": 9.58, "lowest_plasma_frequency_eV": 4.3, "highest_plasma_frequency_eV": 5.3, "resistivity_times_mean_free_path_along_best_axis_1e-16_ohm_m2": 7.98, "resistivity_times_mean_free_path_along_worst_axis_1e-16_ohm_m2": 10.9}, "structure": {"cell": {"a": 3.441, "b": 13.444, "c": 4.611}, "sites": [["Ta", "2a", 0, 0, 0], ["Ta", "4i", 0, 0.3339, 0], ["Ta", "4j", 0, 0.1669, 0.5], ["Au", "2c", 0.5, 0, 0.5]], "relaxed_in": "r²SCAN", "starting_structure": "a calculated one from the Alexandria database"}, "ground_state": {"method": "r²SCAN", "program": "dft", "energy_above_hull_meV_per_atom": 58, "magnetic_order": "none"}, "notes_on_the_results": {"notes": ["The plasma frequency is 5.30 eV along a, 4.71 along c and 4.30 along b, with a root mean square of 4.79. On their own k-mesh, these sums have 0.87 states per eV and atom at the Fermi level.", "The resistivity times λ is 7.98 × 10⁻¹⁶ Ω m² along a, 10.4 along c and 10.9 along b, with a harmonic mean of 9.58."]}, "run_times": {"this_property": ["r²SCAN single point with band energies (6 atoms, 450 k-points, bands at 144 k-points): 13 s on 4 vCPUs (AMD EPYC).", "r²SCAN single point with band energies, 4 runs (6 atoms, 450 k-points): from 8 s (bands at 320 k-points) to 10 s (bands at 840 k-points) on 16 vCPUs (AMD EPYC), summing to 37 s.", "BoltzTraP2, band interpolation and Boltzmann transport, 3 runs (6 atoms, 7 bands): from 5 s (330 irreducible k-points) to 8 s (840 irreducible k-points) on 4 vCPUs (Intel Xeon), summing to 20 s.", "Together these used 12 vCPU-minutes."]}}